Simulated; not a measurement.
{"formula": "Gd2H4Te", "space_group": "R-3m", "property": "Mössbauer parameters", "of": {"nucleus": "155Gd"}, "method": {"name": "r²SCAN", "program": "dft", "known_error": "In our tests its isomer shifts missed 17 measured ones by 0.02 mm/s on average, of a range of 0.7."}, "notes": ["The parameters are for atoms at rest. Velocities are for the γ ray of 86.5 keV. The coupling is eQVzz, for the ground level's tabulated quadrupole moment Q of +1270 mb (Stone, IAEA, INDC(NDS)-0833, 2021).", "The isomer shift is against a source in SmPd₃, from the density at the nucleus by a straight line that is fitted to the measured shifts of 17 sites. Thirteen of those sites are in closely related silicides, and none is in an oxide. In our tests on three metals, Vzz was 0.4 to 1.6 times the measured one.", "Spin–orbit coupling is left out, which can move the gradients at and beside Gd and Te. In our tests it moved some heavy elements' by next to nothing, and Bi's in Bi₂Se₃ by over half.", "The gradients are those of the magnetic state, whose order, uneven filling of the orbitals or slight distortion can give a site a gradient or an asymmetry that the structure's symmetry forbids.", "The remaining notes are on the crystal's structure and ground state.", "The gap in r²SCAN is typically 20 to 30% too narrow, by our tests.", "r²SCAN can choose the wrong magnetic order, or give one to a crystal that really has none."], "structure": {"cell": {"a": 3.891, "c": 22.883}, "sites": [["Gd", "6c", 0, 0, 0.2369], ["H", "6c", 0, 0, 0.1379], ["H", "6c", 0, 0, 0.4358], ["Te", "3a", 0, 0, 0]], "relaxed_in": "r²SCAN", "starting_structure": "a guess, made by putting other elements into a structure that a learned potential had relaxed, and scaling its cell"}, "values": {"sites": {"Gd": {"isomer_shift_mm_per_s": 0.58, "quadrupole_coupling_mm_per_s": 2.41, "Vzz_1e21_V_per_m2": 5.48, "asymmetry": 0.02, "Vzz_axis": "along c (towards a neighbouring H)"}}}, "ground_state": {"method": "r²SCAN", "program": "dft", "energy_above_hull_meV_per_atom": 15, "magnetic_order": "antiferromagnetic"}, "notes_on_the_results": {"notes": ["No hyperfine field is given, since in our tests at Eu and Gd its contact part was 3 to 8 times the whole measured field."]}, "run_times": {"this_property": ["r²SCAN single point with electric field gradients (14 atoms, 200 k-points, spin-polarised): 14 s on 16 vCPUs (Intel Xeon)."]}}